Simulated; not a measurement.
{"formula": "Ta2GaC", "space_group": "P6_3/mmc", "property": "electron–phonon coupling and superconductivity", "method": {"name": "Harmonic phonons and their coupling to the electrons by linear response in PBEsol, with spin–orbit coupling, and then the isotropic Eliashberg equations, with an assumed μ* of 0.13, the conventional value (arXiv:cond-mat/9604124), which we take at the phonons' root mean square energy", "program": "dft", "known_error": "In our tests on 11 heavy superconductors it gave 0.4 to 3.4 times the measured transition temperatures, and typically 0.8 times."}, "notes": ["The mesh of phonons stands for a supercell 12 Å wide. The electrons' smearing of 0.4 eV, with which the phonons were calculated, can hide a weak charge-density wave. For the sums over the Fermi surface, the phonons and their coupling were interpolated onto a much denser mesh.", "Our own script gets the gap at 0 K, which is Δ and not 2Δ, from the isotropic transition by Mitrović's fit, the coherence length from that gap, and the penetration depth from λ and the plasma energy, as means over directions for a crystal without defects.", "It's in PBEsol since the DFT code's linear response in r²SCAN doesn't take spin–orbit coupling."], "caution": "Some of these results are doubtful; see the notes after them.", "values": {"electron_phonon_coupling_lambda": 0.41, "lambda_by_the_element_that_moves": {"Ta": 0.26, "Ga": 0.1, "C": 0.05}, "three_lowest_branches_share_of_lambda_percent": 19, "most_strongly_coupled_share_of_the_zone_that_gives_half_of_lambda_percent": 41, "superconducting_temperature_K": 0.46, "superconducting_temperature_at_other_mu_star_K": {"0.10": 0.98, "0.16": 0.18}, "superconducting_temperature_anisotropic_K": 0.5, "superconducting_temperature_by_mcmillans_formula_K": 0.52, "superconducting_temperature_by_allen_and_dynes_formula_K": 0.53, "superconducting_gap_meV": 0.07, "london_penetration_depth_nm": 49, "coherence_length_nm": 1100, "sommerfeld_coefficient_with_phonon_enhancement_mJ_per_K2_per_mol_of_formula_units": 5.6, "states_of_both_spins_at_fermi_level_per_eV_per_atom": 0.42, "plasma_energy_eV": 4.8, "root_mean_square_fermi_speed_1e6_m_per_s": 0.54, "coupling_weighted_logarithmic_mean_phonon_energy_meV": 19, "coupling_weighted_root_mean_square_phonon_energy_meV": 34, "lambda_times_mean_square_phonon_energy_meV2": 470, "phonon_energy_below_which_half_of_lambda_lies_meV": 18, "highest_phonon_energy_meV": 85}, "structure": {"cell": {"a": 3.105, "c": 13.572}, "sites": [["Ta", "4f", "1/3", "2/3", 0.5909], ["Ga", "2c", "1/3", "2/3", 0.25], ["C", "2a", 0, 0, 0]], "relaxed_in": "r²SCAN", "starting_structure": "a calculated one from the Materials Project"}, "ground_state": {"method": "r²SCAN", "program": "dft", "energy_above_hull_meV_per_atom": 0, "magnetic_order": "none"}, "notes_on_the_results": {"notes": ["The values aren't for the structure given, but for the one to which it relaxes again in PBEsol without spin–orbit coupling, where its volume is 1.3% smaller.", "The density of states is averaged over much less than 0.1 eV, and a mean over that range differs from it.", "The anisotropic transition temperature is from equations that let the gap vary over the Fermi surface, and follow the density of states away from the Fermi level. At a quarter of that temperature, the middle 90% of the states at the Fermi level have gaps of 0.061 to 0.093 meV, a spread of 43% of their mean. With a transition under 1 K, that spread is unsure, and isn't among the values.", "With an eighth of the points on the mesh for the Fermi surface, λ comes out 2% lower, and the transition within 0.1 K. The full mesh's density of states is within 3% of the converged one. The phonons' own mesh wasn't refined. At q = (0, 0, 0.5) and q = (0.5, 0, 0.5) in the reciprocal axes of the cell that is given, where a distortion would double the primitive cell, the phonons are merely interpolated, so an instability there could be missed."]}, "run_times": {"this_property": ["PBEsol single point, 2 runs (8 atoms): 5 s (128 k-points) and 9 s (1,024 k-points) on 4 vCPUs (AMD EPYC).", "PBEsol relaxation (8 atoms, 432 k-points, 6 steps): 11 s on 4 vCPUs (AMD EPYC).", "PBEsol+SOC DFPT electron–phonon coupling with its ground state, Boltzmann resistivity and Eliashberg equations (8 atoms, 432 k-points, 16-point q-mesh, 8,192-point fine k- and q-mesh): 2.5 h on 60 vCPUs (Intel Xeon).", "Together these used 150 vCPU-hours."]}}